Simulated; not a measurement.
{"formula": "Cs2AgBiCl6", "space_group": "Fm-3m", "property": "the gap in a hybrid that is tuned to an exact condition in this crystal", "method": {"name": "an optimally tuned hybrid, starting from the crystal as relaxed in r²SCAN+rVV10", "program": "Our DFT code; Quantum ESPRESSO 7.5 and the patched development version 8.0dev_s227 for the tuning; Wannier90 4.0.3", "run_in": "an optimally tuned hybrid with spin–orbit coupling", "in_general": "It is a PBE-based variant of Wing et al.'s hybrid (arXiv:2012.03278). Exact exchange has a share 1/ε∞ at long range. At short range it is tuned until removing an electron from a valence Wannier function costs its level's depth. Elements beyond Ni bring spin–orbit coupling. On 16 simple solids' measured cells, ours missed measured gaps by 0.13 eV on average, 0.4 at worst, allowing for omitted zero-point motion. Quantum ESPRESSO gives the energies, Wannier90 the function, pydefect the images' term and our DFT code the bands. Our own scripts find the share and the function's level and spread, and take spin–orbit coupling and off-mesh edges from a simpler hybrid.", "caveats": ["With r²SCAN's permittivity in place of a hybrid's, this version's gaps lay 0.1 eV under the published method's on average in 16 solids, and 0.3 eV under at most."]}, "notes": ["The crystal as relaxed in r²SCAN+rVV10 was calculated, with no atom moved, in a hybrid based on PBE whose share of exact exchange changes smoothly with the distance between electrons, from one value to another, and is half-way at 1.3 Å. That distance, set by a range parameter of 0.2 per bohr, is held fixed. Quantum ESPRESSO and Wannier90 tuned the share, and our DFT code gave the bands.", "None of the solids behind this hybrid's stated error has an element beyond Ba, so its error here may be larger."], "structure": {"cell": {"a": 10.719}, "sites": [["Cs", "8c", 0.25, 0.25, 0.25], ["Ag", "4a", 0, 0, 0], ["Bi", "4b", 0.5, 0.5, 0.5], ["Cl", "24e", 0.2486, 0, 0]], "relaxed_in": "r²SCAN+rVV10", "starting_structure": "a measured one from the Crystallography Open Database"}, "values": {"band_gap_by_the_optimally_tuned_hybrid_in_eV": 3.35, "excess_of_the_least_direct_gap_over_the_band_gap_by_the_optimally_tuned_hybrid_in_eV": 0.5, "tuned_share_of_exact_exchange_at_short_range_in_%": 40.5, "spread_of_the_Wannier_function_that_it's_tuned_on_in_Å²": 1.66}, "notes_on_the_results": {"notes": ["At long range the share is 25.8%, the inverse of the electronic permittivity, which by perturbation theory in r²SCAN is 3.88.", "The share at short range was tuned on a Wannier function of the topmost isolated valence bands (23 per formula unit). Of the functions nearest to Cl, which make up 74% of the levels near the valence top, it had the highest mean level in a first trial. Its centre is at Cl, and its spread is 1.66 Å².", "In exact theory, taking an electron out of the highest filled level costs just that level's depth. A solid's bands are too spread out to show whether a hybrid obeys this, so it is asked of the function. In a cell of 40 atoms, with 0.50 eV added for the hole's periodic images, taking the electron out cost 0.30 eV more than the depth at a share of 30%, and 0.01 eV less than the depth at a share of 41%. A straight line through those gives the tuned share, 40.5%. An error of a tenth in the images' term would move that by 1.7 points.", "Band gap in the tuned hybrid, with spin–orbit coupling: 3.35 eV, indirect, from X to Γ. The least direct gap is 3.85 eV, at X. Without the coupling the band gap is 3.91 eV."]}, "run_times": {"this_calculation": ["Our DFT code, r²SCAN DFPT permittivity and Born charges with their ground state (10 atoms, 3×3×3 k-mesh, 4×4×4 k-mesh for the field's response in a reduced basis): 2.9 min on 4 vCPUs (Intel Xeon).", "pydefect, image-charge correction: 3 s on 4 vCPUs (AMD EPYC).", "Our DFT code, PBE-based global hybrid single point with band energies (10 atoms, 3×3×3 k-mesh, bands at 4 k-points): 43 s on 16 vCPUs (Intel Xeon).", "Our DFT code, range-separated hybrid single point (10 atoms, 3×3×3 k-mesh): 11 s on 16 vCPUs (AMD EPYC).", "Our DFT code, r²SCAN+SOC single point with band energies (10 atoms, 3×3×3 k-mesh, with a search for the band edges over many further k-points): 38 s on 16 vCPUs (AMD EPYC).", "Our DFT code, PBE-based global hybrid+SOC single point with band energies (10 atoms, 3×3×3 k-mesh, bands at 3 k-points): 98 s on 16 vCPUs (AMD EPYC)."]}}